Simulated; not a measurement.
{"formula": "NiSe2O5", "space_group": "C2/c", "property": "altermagnetism and spin splitting", "method": {"name": "r²SCAN+U+rVV10 (U = 2.4 eV on Ni)", "program": "dft", "known_error": "Its classing of a given order agreed with a second analysis for all 137 antiferromagnets in our tests, so it is as sure as the calculated order and structure."}, "notes": ["These values belong to the calculated collinear order, which may well not be the real one, and another order would have others.", "The remaining notes are on the crystal's structure and ground state.", "In our tests on oxides of divalent Mn or Ni, the gap in r²SCAN with a U was mostly too narrow, by up to 1.8 eV.", "r²SCAN+U+rVV10 can choose the wrong magnetic order, or give one to a crystal that really has none."], "values": {"is_altermagnet": false, "largest_spin_moment_within_a_sphere_μB": 1.68, "best_other_order_less_best_altermagnet_meV_per_magnetic_atom": -1.3}, "structure": {"cell": {"a": 12.498, "b": 4.624, "c": 7.831, "beta": 113.49}, "sites": [["Ni", "4a", 0, 0, 0], ["Se", "8f", 0.1447, 0.4667, 0.3386], ["O", "4e", 0, 0.672, 0.25], ["O", "8f", 0.1275, 0.2522, 0.1597], ["O", "8f", 0.1296, 0.2295, 0.4889]], "relaxed_in": "r²SCAN+U+rVV10 (U = 2.4 eV on Ni)", "starting_structure": "a calculated one from the Open Quantum Materials Database"}, "ground_state": {"method": "r²SCAN+U+rVV10", "program": "dft", "energy_above_hull_meV_per_atom": 63, "magnetic_order": "antiferromagnetic"}, "notes_on_the_results": {"notes": ["In the calculated order, spins are opposed in all of the Ni–Ni pairs at 3.92 Å and in all at 4.62 Å. The real crystal's pattern can be another.", "It isn't an altermagnet, since a translation takes one spin's atoms to the other's, which makes the two spins' bands the same at every k-point. Of the orders that were searched, the best altermagnet lies 1.3 meV per Ni higher. That compares the best order of each sort on the structure and k-points of the search's rougher runs, and so leaves out what each gains by relaxing.", "The remaining notes are on the crystal's structure and ground state.", "The crystal lies 63 meV per atom above another structure of this formula, one from Alexandria in space group Pbcn."]}}